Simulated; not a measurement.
{"formula": "C6H10Cl2N4", "space_group": "P2_1/c", "property": "effective masses", "method": {"name": "r²SCAN+rVV10 without spin–orbit coupling or phonons, as the bare bands' conductivity masses, averaged over each edge's carriers at 300 K", "program": "The DFT code and BoltzTraP2 26.3.1", "known_error": "We have no test on crystals of molecules, whose masses depend strongly on the functional, and whose real carriers often hop as small polarons."}, "notes": ["A carrier's mass is the harmonic mean over directions.", "The distance to the next band is the least at one k-point, among the states within 0.1 eV of the edge.", "Values are capped at 50 mₑ. A heavier mass is only rough, and the interpolation's noise can make it far too light.", "Coordinates of k are in the reciprocal axes of the conventional cell."], "caution": "The crystal's structure or ground state is in some doubt; see the notes after the results.", "values": {"electron_mass_mₑ": 1.8, "electron_masses_by_direction_mₑ": {"along b": 0.8, "at 2° from a": 2.7, "at 2° from the normal to the ab plane": "over 50"}, "electron_density_of_states_mass_mₑ": 3.4, "effective_density_of_conduction_states_at_300_K_per_cm3": 1.6e+20, "conduction_bottom_at": "zone-boundary point k = (0.5, 0, 0)", "distance_to_the_next_conduction_band_eV": 0.0, "hole_mass_mₑ": 2.9, "hole_masses_by_direction_mₑ": {"along b": 2.0, "at 3° from [10−1]": 3.0, "at 24° from the normal to the bc plane": 5.1}, "hole_density_of_states_mass_mₑ": 3.0, "effective_density_of_valence_states_at_300_K_per_cm3": 1.3e+20, "valence_top_at": "zone-boundary point k = (0.5, 0, 0)", "distance_to_the_next_valence_band_eV": 0.0}, "structure": {"cell": {"a": 5.298, "b": 7.274, "c": 11.641, "beta": 108.35}, "sites": [["C", "4e", 0.0135, 0.1461, 0.4201], ["C", "4e", 0.1654, 0.6543, 0.0038], ["C", "4e", 0.1697, 0.5089, 0.927], ["H", "4e", 0.0952, 0.6004, 0.6607], ["H", "4e", 0.1391, 0.2258, 0.7941], ["H", "4e", 0.3032, 0.5154, 0.8731], ["H", "4e", 0.331, 0.5939, 0.569], ["H", "4e", 0.4322, 0.6936, 0.4534], ["N", "4e", 0.0243, 0.2133, 0.8497], ["N", "4e", 0.3193, 0.7014, 0.5106], ["Cl", "4e", 0.3732, 0.1439, 0.1816]], "relaxed_in": "r²SCAN+rVV10", "starting_structure": "a measured one from the Crystallography Open Database"}, "ground_state": {"method": "r²SCAN+rVV10", "program": "dft", "energy_above_hull_meV_per_atom": 154, "magnetic_order": "none"}, "notes_on_the_results": {"notes": ["Electrons, whose edge lies at the zone-boundary point k = (0.5, 0, 0): 0.80 mₑ along b, 2.73 at 2° from a and 53 at 2° from the normal to the ab plane, with a harmonic mean of 1.83. Their density-of-states mass, with all bands and valleys, is 3.37 mₑ. At the edge's own wavevector, the next band lies 0.04 eV higher. Among the states within 0.1 eV of the edge, that vertical distance falls to zero.", "The remaining notes are on the crystal's structure and ground state.", "In our tests on crystals of molecules, so narrow a gap in r²SCAN+rVV10 was typically 25 to 40% narrower than HSE06's, which may itself be too narrow."]}, "run_times": {"this_property": ["r²SCAN+rVV10 single point with band energies, 5 runs (44 atoms, 24 k-points): from 8 s (bands at 44 k-points) to 28 s (bands at 320 k-points) on 16 vCPUs (AMD EPYC), summing to 92 s.", "BoltzTraP2, band interpolation and Boltzmann transport (44 atoms, 4 bands, 434 irreducible k-points): 3 s on 4 vCPUs (Intel Xeon).", "Together these used 25 vCPU-minutes."]}}